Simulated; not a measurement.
{"formula": "Ag2AuTe2", "space_group": "C2/m", "property": "orbital make-up of the electronic states", "method": {"name": "r²SCAN+rVV10, with Löwdin's projections of the states", "program": "our DFT code", "known_error": "In our tests on 61 crystals, our DFT code and VASP agreed within 0.05 eV on a centre and 1 point on a share nine times in ten, but another choice of orbitals often changes a share by 10 to 60% of itself, and typically moves a centre by 0.1 eV, or by 0.3 for an early metal's d and 0.7 for a metal's p."}, "notes": ["Our DFT code projects the states on free atoms' orbitals, made orthogonal by Löwdin's method, and our own script averages over energy, so counts and shares are approximate.", "A shell's centre is the mean energy of the middle 80% of its filled states, over all its element's atoms, and its marks are the means around their 10% and 90% points. Its count includes its share of the bonds, so a formally empty shell has one too.", "Energies are from the Fermi level, and states are counted down to −12 eV, or −17 for Te 5s and Te 5p. A shell may have gaps between its marks, so its centre is a mean and needn't be a level. Weight in a distant band can pull a mark far out, and the centre too.", "Densities of states are of both spins, and are converged to about 5%, except beside narrow peaks and in dips. Those at the Fermi level are averaged over about 0.1 eV, so beside a steep edge they take in its tail.", "The rest of the states lies in shells that aren't named, such as most elements' outer s, or in no orbital, as between the atoms. Most metals' empty p shells aren't projected on, so their neighbours' counts and shares take in part of that weight.", "These states are calculated without spin–orbit coupling, which would split Au 5d and Te 5p."], "structure": {"cell": {"a": 8.827, "b": 3.909, "c": 7.783, "beta": 116.44}, "sites": [["Ag", "4i", 0.1754, 0, 0.5772], ["Au", "2a", 0, 0, 0], ["Te", "4i", 0.5258, 0, 0.7686]], "relaxed_in": "r²SCAN+rVV10", "starting_structure": "a calculated one from the Alexandria database"}, "values": {"filled_shells": {"Ag 4d": {"electrons_per_atom": 9.9, "centre_eV": -4.44, "lower_mark_eV": -5.5, "upper_mark_eV": -3.3}, "Au 5d": {"electrons_per_atom": 9.6, "centre_eV": -4.36, "lower_mark_eV": -5.8, "upper_mark_eV": -2.9}, "Te 5s": {"electrons_per_atom": 1.9, "centre_eV": -11.64, "lower_mark_eV": -12.5, "upper_mark_eV": -6.4}, "Te 5p": {"electrons_per_atom": 4.5, "centre_eV": -3.27, "lower_mark_eV": -6.1, "upper_mark_eV": -0.8}}, "states_at_the_fermi_level_per_eV_per_atom": 0.3, "mean_states_per_eV_per_atom_in_ranges_from_the_fermi_level": {"−1.5 to 0 eV": 0.49, "−0.3 to 0 eV": 0.3, "0 to 0.3 eV": 0.27, "0 to 1.5 eV": 0.23}, "shares_at_the_fermi_level_percent": {"Te 5p": 52, "Au 5d": 11, "Ag 4d": 5, "Te 5s": 2, "the rest": 30}, "states_at_the_fermi_level_per_eV_per_atom_of_its_element": {"Ag 4d": 0.034, "Au 5d": 0.17, "Te 5s": 0.016, "Te 5p": 0.39}}, "ground_state": {"method": "r²SCAN+rVV10", "program": "our DFT code", "energy_above_hull_meV_per_atom": 84, "magnetic_order": "none"}, "notes_on_the_results": {"notes": ["Within 1.5 eV of the Fermi level the density of states, per eV and atom and averaged over about 0.1 eV, is highest (0.75) at −1.00 eV. Within 1.5 eV of the Fermi level it is lowest (0.18) at +0.45 eV."]}, "run_times": {"this_property": ["Our DFT code, r²SCAN+rVV10 single point with density of states (5 atoms, 10×10×10 k-mesh, 19×19×19 k-mesh for the density of states): 54 s on 16 vCPUs (AMD EPYC)."]}}